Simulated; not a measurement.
{"formula": "Cu3Zn(OH)6Cl2", "space_group": "R-3m", "property": "electric field gradients and quadrupole couplings", "method": {"name": "r²SCAN+U (U = 3 eV on Cu)", "program": "dft", "known_error": "In our tests on 74 crystals, none a known magnet or with a U, 83 quadrupole couplings lay typically 10% from the measured ones, but small ones can be far off, and in four salts with nearly degenerate d orbitals Fe's Mössbauer splittings were mostly 1.6 to 3 times too large."}, "notes": ["The gradients are for atoms at rest. Vzz is the tensor's principal value of largest size. A coupling is the size of eQVzz/h, for the isotope's tabulated quadrupole moment Q (Stone, IAEA, INDC(NDS)-0833, 2021).", "Our tests had no ²H. Where water or a CH₃, NH₃ or NH₄ group turns, a measured coupling is an average, and can be far smaller.", "The remaining notes are on the crystal's structure and ground state.", "A non-collinear magnetic order, of which none was calculated, may be lower.", "In our tests on ten oxides and oxychlorides of divalent Cu, the gap in r²SCAN with a U missed measured ones by 0.4 eV on average, and was from 1.0 too narrow to 0.4 too wide.", "r²SCAN+U can choose the wrong magnetic order, or give one to a crystal that really has none."], "caution": "The crystal's structure or ground state is in some doubt; see the notes after the results.", "structure": {"cell": {"a": 6.851, "c": 13.978}, "sites": [["Cu", "9d", 0.5, 0, 0.5], ["Zn", "3a", 0, 0, 0], ["O", "18h", 0.1272, 0.8728, 0.1058], ["H", "18h", 0.1313, 0.8687, 0.5897], ["Cl", "6c", 0, 0, 0.3079]], "relaxed_in": "r²SCAN+U (U = 3 eV on Cu)", "starting_structure": "a measured one from the Crystallography Open Database"}, "values": {"sites": {"Cu": {"Vzz_1e21_V_per_m2": -15.8, "asymmetry": 0.1, "isotope": "63Cu", "quadrupole_coupling_size_MHz": 84.3, "highest_NQR_line_MHz": 42.2}, "Zn": {"Vzz_1e21_V_per_m2": -3.34, "asymmetry": 0.05, "isotope": "67Zn", "quadrupole_coupling_size_MHz": 9.86, "highest_NQR_line_MHz": 2.96}, "O": {"Vzz_1e21_V_per_m2": 8.26, "asymmetry": 0.68, "isotope": "17O", "quadrupole_coupling_size_MHz": 5.11, "highest_NQR_line_MHz": 1.42}, "H": {"Vzz_1e21_V_per_m2": 3.76, "asymmetry": 0.03, "isotope": "2H", "quadrupole_coupling_size_MHz": 0.26, "highest_NQR_line_MHz": 0.197}, "Cl": {"Vzz_1e21_V_per_m2": 2.7, "asymmetry": 0.09, "isotope": "35Cl", "quadrupole_coupling_size_MHz": 5.33, "highest_NQR_line_MHz": 2.67}}}, "ground_state": {"method": "r²SCAN+U", "program": "dft", "energy_above_hull_meV_per_atom": 0, "magnetic_order": "antiferromagnetic", "kind_of_order_is_decided_in_this_method": false}, "notes_on_the_results": {"notes": ["Among the atoms of Cu, Vzz lies along 3 different directions.", "By Löwdin's projections, Cu's d orbitals hold 9.25 electrons, and dxy + dx²−y² − (dxz + dyz)/2 − dz² is −0.68, with z along the axis of Vzz. These counts move charge from anions to cations, so they compare only between sites with like neighbours, and to about 0.03 electron. A positive imbalance makes Vzz more positive, but uneven p orbitals, which aren't counted, often outweigh it.", "The gradients are those of the magnetic state, whose order, uneven filling of the orbitals or slight distortion can give a site a gradient or an asymmetry that the structure's symmetry forbids. Where it makes a site's atoms differ, the largest is given. Vzz runs from +8.01 to +8.26 at O. An NQR line leaves out the hyperfine field of that order, which would split it.", "The remaining notes are on the crystal's structure and ground state.", "The magnetic order is undecided, since the lowest states are too close to rank with confidence.", "The gap depends on the order: in r²SCAN+U and on the same k-points, another state, with a net moment of 1.0 μB per formula unit, has a gap that is 0.26 eV narrower.", "In its magnetic order, a distortion shifts atoms by up to 0.02 Å, which is averaged out in the structure that is given.", "The electrons with a U may settle in several states, and this is the lowest that a search found in this cell."]}, "run_times": {"this_property": ["r²SCAN+U single point with electric field gradients (36 atoms, 108 k-points, spin-polarised): 98 s on 16 vCPUs (AMD EPYC).", "r²SCAN+U single point (36 atoms, 108 k-points, spin-polarised): 1.8 min on 16 vCPUs (AMD EPYC).", "Together these used 55 vCPU-minutes."]}}